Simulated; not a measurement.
{"formula": "Ga2CrMoO6", "space_group": "C2/c", "property": "magnetic ground state among collinear orders", "method": {"name": "r²SCAN+U (U = 1 eV on Cr and 2.7 eV on Mo)", "program": "dft", "known_error": "On oxides and halides with a U in our tests, it told rightly whether a magnet has a net moment or is an antiferromagnet in 158 of 184, missed measured ordered moments by 0.3 μB on average, and gave an order to 10 of 11 that really have none. Its competing phases and elements may have used one too. Put on one zero, their energies agreed within 0.13 meV per atom in nine of ten, but about one magnetic run in fifty ended in another state."}, "notes": ["The moments are spins alone, and a site's is that within a sphere whose radius is about 0.4 of its atom's shortest bond. That holds only a third to three quarters of a 4d or 5d ion's spin.", "The gap in r²SCAN+U may be too narrow, but a U on Mo or W can also open a gap in a crystal that is really a metal."], "caution": "Some of these results are doubtful; see the notes after them.", "structure": {"cell": {"a": 9.673, "b": 8.916, "c": 5.314, "beta": 100.68}, "sites": [["Ga", "8f", 0.1916, 0.0929, 0.3077], ["Cr", "4e", 0, 0.4093, 0.25], ["Mo", "4e", 0, 0.7653, 0.25], ["O", "8f", 0.1107, 0.4183, 0.6134], ["O", "8f", 0.1153, 0.2564, 0.1286], ["O", "8f", 0.1338, 0.0755, 0.6168]], "relaxed_in": "r²SCAN+U (U = 1 eV on Cr and 2.7 eV on Mo)", "starting_structure": "a calculated one from the Alexandria database"}, "values": {"magnetic_order": "antiferromagnetic", "kind_of_order_is_decided_in_this_method": true, "net_moment_μB_per_formula_unit": 0.0, "site_moments_μB": {"Cr": [2.4, -2.4], "Mo": [1.77, -1.77]}, "list_of_orders": [{"order": "the ground state's order (spins opposed in none of the Cr–Cr pairs at 3.11 Å, all of the Cr–Mo pairs at 3.11 Å, all of the Mo–Mo pairs at 4.91 Å and half of the Cr–Mo pairs at 4.98 Å)", "energy_meV_per_magnetic_atom": -8.1}, {"order": "Cr opposed to Mo (spins opposed in none of the Cr–Cr pairs at 3.11 Å, all of the Cr–Mo pairs at 3.11 Å, none of the Mo–Mo pairs at 4.91 Å and all of the Cr–Mo pairs at 4.98 Å)", "energy_meV_per_magnetic_atom": -7.4}, {"order": "spins opposed in none of the Cr–Cr pairs at 3.11 Å, all of the Cr–Mo pairs at 3.11 Å, none of the Mo–Mo pairs at 4.91 Å and none of the Cr–Mo pairs at 4.98 Å", "energy_meV_per_magnetic_atom": -7.3}, {"order": "spins opposed in all of the Cr–Cr pairs at 3.11 Å, all of the Cr–Mo pairs at 3.11 Å, all of the Mo–Mo pairs at 4.91 Å and none of the Cr–Mo pairs at 4.98 Å", "energy_meV_per_magnetic_atom": -6.1}, {"order": "parallel spins", "energy_meV_per_magnetic_atom": 0}]}, "ground_state": {"method": "r²SCAN+U", "program": "dft", "energy_above_hull_meV_per_atom": 7}, "notes_on_the_results": {"notes": ["By their coarse meshes of k-points, the list's energies can be several meV off.", "Spins are opposed in all of the Cr–Mo pairs at 3.08 Å and in none of the Cr–Cr pairs at 3.11 Å.", "This is the lowest state found from 23 collinear starts. The list's distances and energies, per Cr or Mo atom, are from rougher runs with fewer k-points, on the structure relaxed from parallel spins. With the two compared states relaxed and with the full k-points, this state lies 14.6 meV per Cr or Mo atom below parallel spins. The list leaves out further states, from −5.7 up."]}}